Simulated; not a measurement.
{"formula": "BaMgAg3", "space_group": "P6_3/mmc", "property": "electric field gradients and quadrupole couplings", "method": {"name": "r²SCAN", "program": "dft", "known_error": "In our tests on 74 crystals, 83 quadrupole couplings of various elements lay typically 10% from the measured ones, and within 25% four times in five, though small ones can be far off."}, "notes": ["The gradients are for atoms at rest. Vzz is the tensor's principal value of largest size. A coupling is the size of eQVzz/h, for the isotope's tabulated quadrupole moment Q (Stone, IAEA, INDC(NDS)-0833, 2021)."], "caution": "Some of these results are doubtful; see the notes after them.", "values": {"sites": {"Ba": {"Vzz_1e21_V_per_m2": -2.48, "asymmetry": 0.0, "isotope": "137Ba", "quadrupole_coupling_size_MHz": 14.1, "highest_NQR_line_MHz": 7.07}, "Mg": {"Vzz_1e21_V_per_m2": -0.03}, "Ag": {"Vzz_1e21_V_per_m2": -9.01, "asymmetry": 0.07}}}, "structure": {"cell": {"a": 6.923, "c": 6.21}, "sites": [["Ba", "2c", "1/3", "2/3", 0.25], ["Mg", "2a", 0, 0, 0], ["Ag", "6h", 0.8022, 0.6044, 0.25]], "relaxed_in": "r²SCAN", "starting_structure": "a calculated one from the Alexandria database"}, "ground_state": {"method": "r²SCAN", "program": "dft", "energy_above_hull_meV_per_atom": 103, "magnetic_order": "none"}, "notes_on_the_results": {"notes": ["At Mg, a coarser mesh of k-points changes the gradient by 67%.", "At Ba and Ag, a coarser mesh of k-points may change the gradient by up to a quarter, or by 0.04 × 10²¹ V/m² where it is small.", "At Mg the asymmetry comes out as 0.00, with Vzz along c (towards a neighbouring Mg), and 25Mg's coupling and highest NQR line as 0.148 and 0.044 MHz. Only Vzz is given as a value, and it shows only that the gradient is near zero, since in a metal so small a one may be mostly the k-mesh's noise."]}, "run_times": {"this_property": ["r²SCAN single point with electric field gradients (10 atoms, 1,872 k-points): 10 s on 16 vCPUs (AMD EPYC).", "r²SCAN single point with electric field gradients (10 atoms, 810 k-points): 39 s on 4 vCPUs (Intel Xeon).", "Together these used 5.3 vCPU-minutes."]}}